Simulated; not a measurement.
{"formula": "YCuZn6", "space_group": "R-3m", "property": "electric field gradients and quadrupole couplings", "method": {"name": "r²SCAN", "program": "dft", "known_error": "In our tests on 74 crystals, 83 quadrupole couplings of various elements lay typically 10% from the measured ones, and within 25% four times in five, though small ones can be far off."}, "notes": ["The gradients are for atoms at rest. Vzz is the tensor's principal value of largest size. A coupling is the size of eQVzz/h, for the isotope's tabulated quadrupole moment Q (Stone, IAEA, INDC(NDS)-0833, 2021). A site's number counts its element's sites in the structure's order."], "caution": "Some of these results are doubtful; see the notes after them.", "structure": {"cell": {"a": 4.192, "c": 25.229}, "sites": [["Y", "3a", 0, 0, 0], ["Cu", "3b", 0, 0, 0.5], ["Zn", "6c", 0, 0, 0.1338], ["Zn", "6c", 0, 0, 0.2444], ["Zn", "6c", 0, 0, 0.4029]], "relaxed_in": "r²SCAN", "starting_structure": "a calculated one from the Alexandria database"}, "values": {"sites": {"Y": {"Vzz_1e21_V_per_m2": null}, "Cu": {"Vzz_1e21_V_per_m2": 0.27, "asymmetry": 0.0, "Vzz_axis": "along c (towards a neighbouring Zn)", "isotope": "63Cu", "quadrupole_coupling_size_MHz": 1.43, "highest_NQR_line_MHz": 0.716}, "Zn1": {"Vzz_1e21_V_per_m2": 1.27, "asymmetry": 0.0, "isotope": "67Zn", "quadrupole_coupling_size_MHz": 3.76, "highest_NQR_line_MHz": 1.13}, "Zn2": {"Vzz_1e21_V_per_m2": 1.19, "asymmetry": 0.0, "isotope": "67Zn", "quadrupole_coupling_size_MHz": 3.5, "highest_NQR_line_MHz": 1.05}, "Zn3": {"Vzz_1e21_V_per_m2": 0.3, "asymmetry": 0.0, "isotope": "67Zn", "quadrupole_coupling_size_MHz": 0.879, "highest_NQR_line_MHz": 0.264}}}, "ground_state": {"method": "r²SCAN", "program": "dft", "energy_above_hull_meV_per_atom": 115, "magnetic_order": "none"}, "notes_on_the_results": {"notes": ["In 10²¹ V/m², Vzz comes out as +0.03 (asymmetry 0.00) at Y. That isn't given as a value, since it changes much with the k-points.", "At Cu, a coarser mesh of k-points changes the gradient by 18%.", "By Löwdin's projections, Cu's d orbitals hold 9.83 electrons, and dxy + dx²−y² − (dxz + dyz)/2 − dz² is −0.01, with z along the axis of Vzz. These counts move charge from anions to cations, so they compare only between sites with like neighbours, and to about 0.03 electron. A positive imbalance makes Vzz more positive, but uneven p orbitals, which aren't counted, often outweigh it.", "At Zn1, Zn2 and Zn3, a coarser mesh of k-points may change the gradient by up to a quarter, or by 0.04 × 10²¹ V/m² where it is small."]}, "run_times": {"this_property": ["r²SCAN single point with electric field gradients (8 atoms, 3,200 k-points): 22 s on 16 vCPUs (Intel Xeon).", "r²SCAN single point with electric field gradients (8 atoms, 1,350 k-points): 37 s on 4 vCPUs (Intel Xeon).", "r²SCAN single point (8 atoms, 722 k-points): 28 s on 4 vCPUs (Intel Xeon).", "Together these used 10 vCPU-minutes."]}}